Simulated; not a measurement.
{"formula": "ZrCuAs2", "space_group": "I4/mmm", "property": "Bader charges", "method": {"name": "r²SCAN, with Bader's analysis of the density", "program": "our DFT code", "known_error": "In our tests on over 100 crystals, our DFT code's and VASP's mean charges of an element differed by 0.01 e in the median, and by about 0.3 e at most, in perchlorates, where our DFT code's match a calculation with all the electrons."}, "notes": ["Sites are numbered by element in the order of the structure's list, and are given only where an element's atoms differ by 0.05 e or more.", "A Bader charge is not an oxidation state: in a salt it's usually smaller, and in an alloy it also counts how the atoms share the space.", "Our own script averages the atoms' charges, and gives any maximum of the density on a bond between two like atoms of a non-metal or metalloid to those atoms.", "Electrons between the atoms, as in an electride, count as an atom's unless the density has a maximum there."], "structure": {"cell": {"a": 3.733, "c": 19.505}, "sites": [["Zr", "4e", 0, 0, 0.1154], ["Cu", "4d", 0, 0.5, 0.25], ["As", "4c", 0, 0.5, 0], ["As", "4e", 0, 0, 0.3365]], "relaxed_in": "r²SCAN", "starting_structure": "a calculated one from the Alexandria database"}, "values": {"mean_charges_e": {"Zr": 1.65, "Cu": 0.1, "As": -0.88}, "charges_of_unlike_sites_e": {"As1": -0.61, "As2": -1.14}, "mean_basin_volumes_Å3": {"Zr": 14.3, "Cu": 12.4, "As": 20.6}}, "ground_state": {"method": "r²SCAN", "program": "our DFT code", "energy_above_hull_meV_per_atom": 106, "magnetic_order": "none"}, "run_times": {"this_property": ["Our DFT code, r²SCAN single point with Bader charges (8 atoms, 675 k-points): 12 s on 4 vCPUs (AMD EPYC)."]}}